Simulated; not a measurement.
{"formula": "Sr2NbWN5", "space_group": "Cmc2_1", "property": "band gap", "method": {"name": "HSE06, without phonons or spin–orbit coupling, but for the values that name the coupling", "program": "dft", "known_error": "In our tests on 150 semiconductors to which it gave 1 to 4 eV, HSE06 missed the measured gap by 0.3 eV on average, and was up to about 1 eV too narrow in ionic ones."}, "notes": ["HSE06's band edges were sought on its k-mesh, at points where the ground state's bands lie at or near their edges, and where its own levels pointed to a narrower gap. So a place that symmetry doesn't fix is usually taken from those bands, and is only rough.", "The change that spin–orbit coupling makes to the gap is from HSE06 made self-consistent with it.", "Coordinates of k are in the reciprocal axes of the conventional cell."], "structure": {"cell": {"a": 3.335, "b": 14.776, "c": 11.016}, "sites": [["Sr", "4a", 0, 0.1086, 0], ["Sr", "4a", 0, 0.1392, 0.3519], ["Nb", "4a", 0, 0.219, 0.6348], ["W", "4a", 0, 0.4452, 0.234], ["N", "4a", 0, 0.0349, 0.6513], ["N", "4a", 0, 0.2889, 0.0277], ["N", "4a", 0, 0.3236, 0.2775], ["N", "4a", 0, 0.3397, 0.6684], ["N", "4a", 0, 0.4977, 0.8769]], "relaxed_in": "r²SCAN", "starting_structure": "a calculated one from the Alexandria database"}, "values": {"band_gap_eV": 3.01, "gap_type": "indirect", "valence_top_at": "near k = (0.2, 1, 0)", "conduction_bottom_at": "near k = (0.22, 0, 0)", "least_direct_gap_eV": 3.15, "least_direct_gap_at": "near k = (0.23, 1, 0)", "band_gap_with_spin_orbit_eV": 2.99, "least_direct_gap_with_spin_orbit_eV": 3.14}, "ground_state": {"method": "r²SCAN", "program": "dft", "energy_above_hull_meV_per_atom": 21, "band_gap_eV": 2.33, "band_gap_with_spin_orbit_eV": 2.32, "magnetic_order": "none"}, "run_times": {"this_property": ["HSE06 single point with band energies, 2 runs (18 atoms): 17 s (20 k-points, bands at 2 k-points) and 54 s (40 k-points, bands at 6 k-points) on 16 vCPUs (AMD EPYC).", "HSE06+SOC single point with band energies (18 atoms, 20 k-points, bands at 2 k-points): 3.9 min on 16 vCPUs (AMD EPYC).", "Together these used 81 vCPU-minutes."]}}